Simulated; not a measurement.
{"material": "P-31c Ti₆O(0001) on Pm-3m RuAl(111)", "family": "joints between two conductors", "design": {"substrate": "RuAl", "film": "Ti6O", "fit": 1}, "method": "One abrupt interface between two stoichiometric slabs in vacuum, at 0 K, with the film strained to the substrate. Indices are on the axes of each space group's standard setting. Each crystal was relaxed beforehand in r²SCAN+rVV10 in VASP. The learned potential PET-MAD ranked its faces and endings, and with D3 chose the arrangement, and but for magnetic metals and some other magnets set the film's thinning and inner displacements and each slab's far face, which DFT holds as they are. r²SCAN+rVV10 in our DFT code (PAW, 480 eV, dipole correction) relaxed up to 6 Å on each side of the interface, and the same atoms of each slab alone, for up to three pairs of endings. The values are those of the pair with the highest work of separation less the cost of its two cuts, which is the potential's less what the bare slabs gain in DFT.", "check_against_measurements": {"summary": "The works were compared with published values for 30 pairs. The 6 pairs of solid elements, whose values rest on estimated surface energies, were 0.27 J/m² off (root mean square), but the 24 of a metal on a carbide, nitride or boride, mostly measured as liquid drops and then raised by 28% (the median by which the solid metals' calculated surface energies exceed their liquids' measured surface tensions), were 1.3 J/m² too high on average, and their differences hardly beat predicting none (1.15 against 1.26 J/m²). The work functions of 41 faces, nearly all of elements, were 0.31 eV off, and 0.11 eV too low on average. Works between other compounds, and the distance, are unchecked. About a fifth of the library was added after this comparison: most of its magnets, ordered alloys and semimetals, every crystal of over 24 atoms, and those with Pr, Nd or a noble gas.", "properties": {"work of separation": {"bar": "missed, with an error in a change of 1.18 J/m², against a bar of 0.45 and 1.44 for predicting no change", "least_change_taken_as_resolved": "1.45 J/m²"}, "contact potential": {"bar": "missed, with an error in a change of 0.41 eV, against a bar of 0.30 and 0.82 for predicting no change", "least_change_taken_as_resolved": "0.45 eV"}}}, "warnings": ["Nothing tests how far the two crystals would react in time, or whether this interface could be grown. Other faces, endings or oxygen contents can give very different values."], "caution": "Some of these results are doubtful; see the notes after them.", "substrate": {"formula": "RuAl", "space_group": "Pm-3m", "lattice_lengths_A": [2.979, 2.979, 2.979], "face": "(111)", "cells_in_the_ending": 1, "outer_planes_before_relaxing": "Ru, Al at 0.9 Å, Ru at 1.7 Å, Al at 2.6 Å", "on_the_relaxed_bare_face": "each element's outermost atom lies at a depth of 0.0 Å for Ru and 0.7 Å for Al", "bare_work_function_eV": 4.51}, "film": {"formula": "Ti6O", "space_group": "P-31c", "lattice_lengths_A": [5.097, 5.097, 9.437], "face": "(0001)", "cells_in_the_ending": 1, "outer_planes_before_relaxing": "Ti₃, Ti₃ at 2.2 Å", "on_the_relaxed_bare_face": "each element's outermost atom lies at a depth of 0.0 Å for Ti and 3.5 Å for O", "note": "The lattice lengths are the unstrained crystal's, and the bare levels the strained film's.", "bare_work_function_eV": 4.96}, "fit": "3 cells of Ti₆O(0001) on 4 of RuAl(111), with [01-10] along [10-1], in 61.5 Å² and 119 atoms; the film is strained by −4.6% and −4.6% in the plane and +2.4% along its normal", "values": {"work_of_separation_J_per_m2": 6.13, "shortest_distance_across_A": 2.36, "contact_potential_eV": 0.45}, "standard_errors": {}, "definitions": {"work_of_separation_J_per_m2": "The energy to part the interface into two relaxed slabs, with the film still strained.", "shortest_distance_across_A": "The shortest distance between an atom of the substrate and one of the film.", "contact_potential_eV": "The film's work function less the substrate's, on the bare faces that join."}, "search": ["the learned potential PET-MAD, with D3's dispersion, relaxed 64 placings of 4 pairs of endings, and has a work of separation of 6.28 J/m² for this one", "RuAl ends, before relaxing and in one cell of its face, in Ru, Al at 0.9 Å, Ru at 1.7 Å, Al at 2.6 Å", "Ti₆O ends, before relaxing and in one cell of its face, in Ti₃, Ti₃ at 2.2 Å"], "other_endings": [], "bonding": "shortest distance across 2.36 Å (Ti–Ru, the film's atom first); contacts within 1.17 times their covalent radii and 0.7 Å of both atoms' shortest: Ti–Ru 35.8 per nm² at 2.36–2.79 Å, Ti–Al 19.5 per nm² at 2.84–3.01 Å", "structure": {"cell_A": [[8.425, 0.0, 0.0], [-4.212, 7.296, 0.0], [0.0, 0.0, 40.32]], "symbols": "Al Ru Al Ru Al Ru Al Ru Al Ru Al Ru Al Ru Al Ru Al Ru Al Ru Al Ru Al Ru Al Ru Al Ru Al Ru Al Ru Al Ru Al Ru Al Ru Al Ru Al Ru Al Ru Al Ru Al Ru Al Ru Al Ru Al Ru Al Ru O Ti Ti Ti Ti Ti Ti O Ti Ti Ti Ti Ti Ti O Ti Ti Ti Ti Ti Ti O Ti Ti Ti Ti Ti Ti O Ti Ti Ti Ti Ti Ti O Ti Ti Ti Ti Ti Ti O Ti Ti Ti Ti Ti Ti O Ti Ti Ti Ti Ti Ti O Ti Ti Ti Ti Ti Ti", "substrate_atoms": 56, "positions_from_the_learned_potential_A": [[2.11, 1.21, 7.17], [6.32, 3.65, 7.88], [0.0, 2.43, 8.79], [2.11, 1.22, 9.65], [6.32, 3.65, 10.48], [0.0, 2.43, 11.35], [2.11, 1.22, 12.2], [-2.11, 3.65, 13.05], [0.01, 2.43, 13.9], [2.11, 1.22, 14.83], [-2.11, 3.65, 15.59], [0.02, 2.42, 16.52], [2.11, 1.22, 17.5], [4.15, 7.26, 18.29], [0.0, 4.86, 7.17], [4.21, 7.29, 7.88], [-2.11, 6.08, 8.79], [-0.0, 4.86, 9.65], [4.21, 7.3, 10.48], [-2.11, 6.08, 11.35], [0.0, 4.86, 12.2], [0.0, 0.0, 13.05], [-2.11, 6.09, 13.91], [0.0, 4.87, 14.76], [4.2, 7.29, 15.6], [-2.11, 6.1, 16.52], [-0.02, 4.86, 17.24], [6.32, 3.65, 18.29], [6.32, 1.21, 7.17], [2.11, 3.65, 7.88], [4.21, 2.43, 8.79], [6.32, 1.22, 9.65], [2.11, 3.65, 10.48], [4.21, 2.43, 11.35], [6.32, 1.22, 12.2], [2.11, 3.65, 13.05], [4.2, 2.43, 13.91], [6.32, 1.22, 14.76], [2.11, 3.67, 15.6], [4.2, 2.42, 16.52], [6.32, 1.23, 17.23], [0.06, 7.26, 18.3], [4.21, 4.86, 7.17], [-0.0, 7.29, 7.88], [2.11, 6.08, 8.79], [4.21, 4.86, 9.65], [-0.0, 7.3, 10.48], [2.11, 6.08, 11.35], [4.21, 4.86, 12.2], [4.21, 0.0, 13.05], [2.11, 6.08, 13.96], [4.21, 4.86, 14.77], [0.01, 7.29, 15.6], [2.1, 6.08, 16.61], [4.23, 4.86, 17.24], [2.11, 3.73, 18.29], [4.85, 4.47, 33.15], [3.46, 3.66, 32.09], [4.85, 6.07, 32.09], [6.24, 3.67, 32.09], [-0.77, 2.85, 29.82], [6.25, 0.42, 29.81], [4.85, 2.85, 29.81], [6.25, 2.04, 28.57], [6.26, 3.65, 27.31], [4.86, 1.23, 27.31], [7.65, 1.23, 27.31], [4.86, 2.85, 24.98], [-2.16, 5.28, 24.99], [3.44, 5.29, 25.04], [4.81, 4.5, 23.85], [3.63, 3.62, 22.5], [4.98, 5.95, 22.5], [-2.05, 3.61, 21.0], [-0.12, 2.5, 18.97], [6.31, 0.48, 19.99], [4.33, 2.49, 18.98], [0.64, 6.9, 33.15], [-0.75, 6.1, 32.09], [4.85, 1.21, 32.09], [2.02, 6.1, 32.09], [3.44, 5.28, 29.82], [2.04, 2.85, 29.81], [0.64, 5.28, 29.81], [2.04, 4.47, 28.57], [2.04, 6.08, 27.31], [0.64, 3.67, 27.31], [3.44, 3.66, 27.31], [0.65, 5.3, 24.99], [6.26, 0.4, 24.99], [3.48, 0.4, 24.99], [0.7, 6.87, 23.7], [-0.7, 5.96, 22.51], [5.01, 1.24, 22.51], [2.1, 6.07, 22.33], [3.63, 5.18, 20.04], [2.1, 2.8, 20.5], [0.62, 5.21, 20.01], [0.64, 2.04, 33.15], [7.67, 1.23, 32.09], [0.64, 3.64, 32.09], [2.02, 1.24, 32.09], [3.44, 0.41, 29.82], [-2.17, 5.28, 29.81], [0.64, 0.41, 29.81], [-2.17, 6.9, 28.57], [2.04, 1.22, 27.31], [4.86, 6.1, 27.31], [-0.78, 6.1, 27.31], [0.62, 0.44, 25.04], [2.02, 2.86, 25.04], [-0.79, 2.87, 25.0], [0.59, 2.07, 23.79], [7.64, 1.26, 22.49], [0.61, 3.67, 22.49], [2.09, 1.21, 22.75], [3.48, 0.41, 20.54], [-2.1, 5.94, 18.99], [0.7, 0.4, 20.51]], "relaxed_positions_A": [[2.11, 1.21, 7.17], [6.32, 3.65, 7.88], [0.0, 2.43, 8.79], [2.11, 1.22, 9.65], [6.32, 3.65, 10.48], [0.0, 2.43, 11.35], [2.11, 1.22, 12.2], [-2.12, 3.65, 13.08], [0.01, 2.43, 13.91], [2.11, 1.21, 14.87], [-2.11, 3.65, 15.61], [0.02, 2.42, 16.53], [2.09, 1.22, 17.54], [4.14, 7.26, 18.28], [0.0, 4.86, 7.17], [4.21, 7.29, 7.88], [-2.11, 6.08, 8.79], [-0.0, 4.86, 9.65], [4.21, 7.3, 10.48], [-2.11, 6.08, 11.35], [0.0, 4.86, 12.2], [-0.02, 0.0, 13.06], [-2.12, 6.1, 13.9], [-0.01, 4.87, 14.79], [4.18, 7.29, 15.59], [-2.12, 6.12, 16.54], [-0.05, 4.85, 17.26], [6.31, 3.65, 18.27], [6.32, 1.21, 7.17], [2.11, 3.65, 7.88], [4.21, 2.43, 8.79], [6.32, 1.22, 9.65], [2.11, 3.65, 10.48], [4.21, 2.43, 11.35], [6.32, 1.22, 12.2], [2.1, 3.66, 13.06], [4.19, 2.43, 13.9], [6.31, 1.22, 14.79], [2.1, 3.68, 15.59], [4.17, 2.42, 16.54], [6.31, 1.26, 17.26], [0.05, 7.26, 18.3], [4.21, 4.86, 7.17], [0.0, 7.29, 7.88], [2.11, 6.08, 8.79], [4.21, 4.86, 9.65], [-0.0, 7.3, 10.48], [2.11, 6.08, 11.35], [4.21, 4.86, 12.2], [4.21, 0.0, 13.06], [2.1, 6.08, 13.98], [4.21, 4.86, 14.8], [0.02, 7.28, 15.6], [2.1, 6.08, 16.74], [4.23, 4.85, 17.28], [2.09, 3.73, 18.28], [4.88, 4.47, 33.15], [3.49, 3.67, 32.09], [4.88, 6.08, 32.09], [6.27, 3.67, 32.1], [-0.74, 2.85, 29.82], [6.28, 0.42, 29.81], [4.89, 2.85, 29.81], [6.29, 2.04, 28.57], [6.29, 3.65, 27.31], [4.89, 1.24, 27.31], [7.68, 1.23, 27.31], [4.88, 2.85, 24.97], [-2.14, 5.27, 24.97], [3.47, 5.29, 25.05], [4.84, 4.49, 23.8], [3.65, 3.61, 22.44], [5.01, 5.96, 22.44], [-2.06, 3.61, 21.06], [-0.17, 2.52, 19.02], [6.31, 0.47, 19.99], [4.35, 2.52, 19.03], [0.67, 6.9, 33.15], [-0.72, 6.1, 32.09], [4.88, 1.21, 32.09], [2.05, 6.1, 32.1], [3.47, 5.28, 29.82], [2.07, 2.85, 29.81], [0.67, 5.28, 29.81], [2.07, 4.47, 28.57], [2.07, 6.08, 27.31], [0.68, 3.67, 27.31], [3.47, 3.67, 27.31], [0.69, 5.28, 25.02], [6.29, 0.39, 25.01], [3.51, 0.4, 25.0], [0.73, 6.86, 23.72], [-0.67, 5.99, 22.49], [4.99, 1.21, 22.48], [2.12, 6.06, 22.32], [3.61, 5.2, 20.04], [2.07, 2.84, 20.47], [0.63, 5.23, 20.0], [0.67, 2.04, 33.15], [7.71, 1.23, 32.09], [0.67, 3.64, 32.09], [2.05, 1.24, 32.1], [3.47, 0.42, 29.82], [-2.14, 5.28, 29.81], [0.67, 0.42, 29.81], [-2.14, 6.9, 28.57], [2.07, 1.22, 27.31], [4.89, 6.1, 27.31], [-0.74, 6.1, 27.31], [0.65, 0.43, 25.05], [2.05, 2.85, 25.05], [-0.77, 2.87, 25.0], [0.62, 2.06, 23.78], [7.65, 1.26, 22.47], [0.61, 3.67, 22.46], [2.1, 1.21, 22.7], [3.49, 0.41, 20.49], [-2.12, 5.91, 19.03], [0.67, 0.42, 20.47]], "largest_force_eV_per_A": 0.035}, "notes_on_the_results": {"warnings": ["The joined cell has rearranged, moving an atom of Ti in Ti₆O by 1.4 Å, and another search could end elsewhere.", "The crystals have begun to react or mix, and the values include that. These atoms have lost at least half of their shortest bonds to their own crystal, and are bonded to the other: 1 Ti of Ti₆O (from O to Ru)."]}, "run_times": ["structure search with the learned potential PET-MAD and D3 (119 atoms): 267 s on 16 vCPUs (AMD EPYC).", "r²SCAN+rVV10 relaxation of a slab in our DFT code, 3 runs (56 to 119 atoms): 42 to 486 s each on 16 vCPUs (Intel Xeon).", "r²SCAN+rVV10 single point of a slab in our DFT code (119 atoms): 232 s on 60 vCPUs (AMD EPYC).", "r²SCAN+rVV10 single point of a slab in our DFT code, 2 runs (56 to 63 atoms): 121 to 125 s each on 16 vCPUs (Intel Xeon)."]}